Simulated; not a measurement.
{"formula": "Ni5(SeO3)4Br2", "space_group": "P-1", "property": "Bader charges", "method": {"name": "r²SCAN+U (U = 2.4 eV on Ni), with Bader's analysis of the density", "program": "our DFT code", "known_error": "In our tests on over 100 crystals, our DFT code's and VASP's mean charges of an element differed by 0.01 e in the median, and by about 0.3 e at most, in perchlorates, where our DFT code's match a calculation with all the electrons."}, "notes": ["Sites are numbered by element in the order of the structure's list, and are given only where an element's atoms differ by 0.05 e or more.", "A Bader charge is not an oxidation state: in a salt it's usually smaller, and in an alloy it also counts how the atoms share the space.", "Our own script averages the atoms' charges, and gives any maximum of the density on a bond between two like atoms of a non-metal or metalloid to those atoms.", "The remaining notes are on the crystal's structure and ground state.", "In our tests on oxides of divalent Mn or Ni, the gap in r²SCAN with a U was mostly too narrow, by up to 1.8 eV.", "r²SCAN+U can choose the wrong magnetic order, or give one to a crystal that really has none."], "structure": {"cell": {"a": 6.451, "b": 7.651, "c": 7.696, "alpha": 68.08, "beta": 74.01, "gamma": 81.64}, "sites": [["Ni", "1a", 0, 0, 0], ["Ni", "2i", 0.1314, 0.6913, 0.4173], ["Ni", "2i", 0.3232, 0.8748, 0.6474], ["Se", "2i", 0.206, 0.1652, 0.2301], ["Se", "2i", 0.3401, 0.3058, 0.6889], ["Br", "2i", 0.2015, 0.6649, 0.0227], ["O", "2i", 0.0413, 0.7991, 0.63], ["O", "2i", 0.1633, 0.4049, 0.5439], ["O", "2i", 0.1598, 0.9595, 0.2096], ["O", "2i", 0.2657, 0.0775, 0.7826], ["O", "2i", 0.3595, 0.0934, 0.3934], ["O", "2i", 0.4223, 0.7006, 0.4773]], "relaxed_in": "r²SCAN+U (U = 2.4 eV on Ni)", "starting_structure": "a measured one from the Crystallography Open Database"}, "values": {"mean_charges_e": {"Ni": 1.35, "Se": 2.08, "Br": -0.62, "O": -1.16}, "charges_of_unlike_sites_e": {"Ni1": 1.28, "Ni2": 1.38, "Ni3": 1.36}, "mean_basin_volumes_Å3": {"Ni": 9.9, "Se": 16.2, "Br": 35.3, "O": 12.8}}, "ground_state": {"method": "r²SCAN+U", "program": "our DFT code", "energy_above_hull_meV_per_atom": 0, "magnetic_order": "antiferromagnetic"}, "run_times": {"this_property": ["Our DFT code, r²SCAN+U single point with Bader charges (46 atoms, 72 k-points, spin-polarised): 5.2 min on 16 vCPUs (AMD EPYC)."]}}